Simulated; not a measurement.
{"formula": "C12H33F12N6NaO12Si2", "space_group": "P-1", "property": "electric field gradients and quadrupole couplings", "method": {"name": "r²SCAN+rVV10", "program": "dft", "known_error": "In our tests on 74 crystals, 83 quadrupole couplings of various elements lay typically 10% from the measured ones, and within 25% four times in five, though small ones can be far off."}, "notes": ["The gradients are for atoms at rest. Vzz is the tensor's principal value of largest size. A coupling is the size of eQVzz/h, for the isotope's tabulated quadrupole moment Q (Stone, IAEA, INDC(NDS)-0833, 2021). A site's number counts its element's sites in the structure's order.", "Our tests had no ²H, and no ¹⁴N in a molecule. Where water or a CH₃, NH₃ or NH₄ group turns, a measured coupling is an average, and can be far smaller.", "The remaining notes are on the crystal's structure and ground state.", "The gap in r²SCAN+rVV10 is typically 20 to 30% too narrow, by our tests."], "caution": "Some of these results are doubtful; see the notes after them.", "structure": {"cell": {"a": 5.467, "b": 10.868, "c": 11.7, "alpha": 107.8, "beta": 102.54, "gamma": 92.97}, "sites": [["Na", "1a", 0, 0, 0], ["Si", "2i", 0.3724, 0.9743, 0.7525], ["C", "2i", 0.0585, 0.7677, 0.2903], ["C", "2i", 0.044, 0.6761, 0.9622], ["C", "2i", 0.1464, 0.3999, 0.404], ["C", "2i", 0.1649, 0.2838, 0.6733], ["C", "2i", 0.2997, 0.5082, 0.3831], ["C", "2i", 0.32, 0.6595, 0.9729], ["O", "2i", 0.0388, 0.23, 0.0666], ["O", "2i", 0.0954, 0.4077, 0.0163], ["O", "2i", 0.2146, 0.2289, 0.575], ["O", "2i", 0.306, 0.6208, 0.4538], ["O", "2i", 0.2918, 0.39, 0.7572], ["O", "2i", 0.4047, 0.4731, 0.2935], ["N", "2i", 0.2213, 0.2708, 0.3472], ["N", "2i", 0.2393, 0.8541, 0.403], ["N", "2i", 0.4527, 0.7676, 0.9498], ["H", "1c", 0, 0.5, 0], ["H", "2i", 0.0081, 0.1769, 0.7713], ["H", "2i", 0.0549, 0.6022, 0.6345], ["H", "2i", 0.1518, 0.6881, 0.2436], ["H", "2i", 0.1276, 0.1995, 0.3681], ["H", "2i", 0.1444, 0.8942, 0.4698], ["H", "2i", 0.1745, 0.4154, 0.5023], ["H", "2i", 0.1859, 0.2474, 0.2529], ["H", "2i", 0.3332, 0.9278, 0.3848], ["H", "2i", 0.3368, 0.5673, 0.9059], ["H", "2i", 0.365, 0.7993, 0.4372], ["H", "2i", 0.3601, 0.2445, 0.0502], ["H", "2i", 0.4111, 0.272, 0.3812], ["H", "2i", 0.3707, 0.7773, 0.8652], ["H", "2i", 0.4094, 0.6579, 0.0652], ["H", "2i", 0.4316, 0.4352, 0.7266], ["H", "2i", 0.4528, 0.8543, 0.0167], ["F", "2i", 0.1142, 0.9684, 0.6416], ["F", "2i", 0.2, 0.0085, 0.8598], ["F", "2i", 0.3028, 0.8113, 0.7265], ["F", "2i", 0.3709, 0.025, 0.1331], ["F", "2i", 0.4557, 0.1339, 0.7824], ["F", "2i", 0.4534, 0.0615, 0.354]], "relaxed_in": "r²SCAN+rVV10", "starting_structure": "a measured one from the Crystallography Open Database"}, "values": {"sites": {"Na": {"Vzz_1e21_V_per_m2": 0.63, "asymmetry": 0.83, "Vzz_axis": "towards a neighbouring O", "isotope": "23Na", "quadrupole_coupling_size_MHz": 1.57, "highest_NQR_line_MHz": 0.872}, "Si": {"Vzz_1e21_V_per_m2": -0.21, "asymmetry": 0.74}, "C1": {"Vzz_1e21_V_per_m2": 3.43, "asymmetry": 0.34}, "C2": {"Vzz_1e21_V_per_m2": 4.02, "asymmetry": 0.38}, "C3": {"Vzz_1e21_V_per_m2": 3.85, "asymmetry": 0.12}, "C4": {"Vzz_1e21_V_per_m2": 3.84, "asymmetry": 0.65}, "C5": {"Vzz_1e21_V_per_m2": 3.73, "asymmetry": 0.26}, "C6": {"Vzz_1e21_V_per_m2": 3.67, "asymmetry": 0.34}, "O1": {"Vzz_1e21_V_per_m2": -13.1, "asymmetry": 0.41, "isotope": "17O", "quadrupole_coupling_size_MHz": 8.14, "highest_NQR_line_MHz": 2.37}, "O2": {"Vzz_1e21_V_per_m2": 10.7, "asymmetry": 0.65, "isotope": "17O", "quadrupole_coupling_size_MHz": 6.65, "highest_NQR_line_MHz": 1.86}, "O3": {"Vzz_1e21_V_per_m2": -14.0, "asymmetry": 0.15, "isotope": "17O", "quadrupole_coupling_size_MHz": 8.68, "highest_NQR_line_MHz": 2.59}, "O4": {"Vzz_1e21_V_per_m2": -13.9, "asymmetry": 0.36, "isotope": "17O", "quadrupole_coupling_size_MHz": 8.63, "highest_NQR_line_MHz": 2.53}, "O5": {"Vzz_1e21_V_per_m2": 11.8, "asymmetry": 0.22, "isotope": "17O", "quadrupole_coupling_size_MHz": 7.31, "highest_NQR_line_MHz": 2.17}, "O6": {"Vzz_1e21_V_per_m2": -10.7, "asymmetry": 0.83, "isotope": "17O", "quadrupole_coupling_size_MHz": 6.63, "highest_NQR_line_MHz": 1.8}, "N1": {"Vzz_1e21_V_per_m2": 1.8, "asymmetry": 0.29, "isotope": "14N", "quadrupole_coupling_size_MHz": 0.887, "highest_NQR_line_MHz": 0.73}, "N2": {"Vzz_1e21_V_per_m2": 2.63, "asymmetry": 0.11, "isotope": "14N", "quadrupole_coupling_size_MHz": 1.3, "highest_NQR_line_MHz": 1.01}, "N3": {"Vzz_1e21_V_per_m2": 2.57, "asymmetry": 0.35, "isotope": "14N", "quadrupole_coupling_size_MHz": 1.27, "highest_NQR_line_MHz": 1.06}, "H1": {"Vzz_1e21_V_per_m2": -0.34, "asymmetry": 0.91, "isotope": "2H", "quadrupole_coupling_size_MHz": 0.023, "highest_NQR_line_MHz": 0.023}, "H2": {"Vzz_1e21_V_per_m2": 2.67, "asymmetry": 0.07, "isotope": "2H", "quadrupole_coupling_size_MHz": 0.185, "highest_NQR_line_MHz": 0.142}, "H3": {"Vzz_1e21_V_per_m2": 2.69, "asymmetry": 0.09, "isotope": "2H", "quadrupole_coupling_size_MHz": 0.186, "highest_NQR_line_MHz": 0.144}, "H4": {"Vzz_1e21_V_per_m2": 2.75, "asymmetry": 0.07, "isotope": "2H", "quadrupole_coupling_size_MHz": 0.19, "highest_NQR_line_MHz": 0.146}, "H5": {"Vzz_1e21_V_per_m2": 3.02, "asymmetry": 0.03, "isotope": "2H", "quadrupole_coupling_size_MHz": 0.208, "highest_NQR_line_MHz": 0.158}, "H6": {"Vzz_1e21_V_per_m2": 2.86, "asymmetry": 0.02, "isotope": "2H", "quadrupole_coupling_size_MHz": 0.198, "highest_NQR_line_MHz": 0.149}, "H7": {"Vzz_1e21_V_per_m2": 2.79, "asymmetry": 0.08, "isotope": "2H", "quadrupole_coupling_size_MHz": 0.193, "highest_NQR_line_MHz": 0.148}, "H8": {"Vzz_1e21_V_per_m2": 3.09, "asymmetry": 0.03, "isotope": "2H", "quadrupole_coupling_size_MHz": 0.214, "highest_NQR_line_MHz": 0.162}, "H9": {"Vzz_1e21_V_per_m2": 2.77, "asymmetry": 0.05, "isotope": "2H", "quadrupole_coupling_size_MHz": 0.191, "highest_NQR_line_MHz": 0.146}, "H10": {"Vzz_1e21_V_per_m2": 2.6, "asymmetry": 0.09, "isotope": "2H", "quadrupole_coupling_size_MHz": 0.18, "highest_NQR_line_MHz": 0.139}, "H11": {"Vzz_1e21_V_per_m2": 2.94, "asymmetry": 0.05, "isotope": "2H", "quadrupole_coupling_size_MHz": 0.203, "highest_NQR_line_MHz": 0.155}, "H12": {"Vzz_1e21_V_per_m2": 2.54, "asymmetry": 0.02, "isotope": "2H", "quadrupole_coupling_size_MHz": 0.176, "highest_NQR_line_MHz": 0.133}, "H13": {"Vzz_1e21_V_per_m2": 3.02, "asymmetry": 0.02, "isotope": "2H", "quadrupole_coupling_size_MHz": 0.209, "highest_NQR_line_MHz": 0.158}, "H14": {"Vzz_1e21_V_per_m2": 2.68, "asymmetry": 0.05, "isotope": "2H", "quadrupole_coupling_size_MHz": 0.185, "highest_NQR_line_MHz": 0.141}, "H15": {"Vzz_1e21_V_per_m2": 2.64, "asymmetry": 0.09, "isotope": "2H", "quadrupole_coupling_size_MHz": 0.182, "highest_NQR_line_MHz": 0.141}, "H16": {"Vzz_1e21_V_per_m2": 1.15, "asymmetry": 0.22, "isotope": "2H", "quadrupole_coupling_size_MHz": 0.08, "highest_NQR_line_MHz": 0.064}, "H17": {"Vzz_1e21_V_per_m2": 3.07, "asymmetry": 0.04, "isotope": "2H", "quadrupole_coupling_size_MHz": 0.212, "highest_NQR_line_MHz": 0.161}, "F1": {"Vzz_1e21_V_per_m2": 11.3, "asymmetry": 0.04}, "F2": {"Vzz_1e21_V_per_m2": 11.6, "asymmetry": 0.05}, "F3": {"Vzz_1e21_V_per_m2": 11.0, "asymmetry": 0.15}, "F4": {"Vzz_1e21_V_per_m2": 11.4, "asymmetry": 0.16}, "F5": {"Vzz_1e21_V_per_m2": 11.5, "asymmetry": 0.03}, "F6": {"Vzz_1e21_V_per_m2": 11.0, "asymmetry": 0.19}}}, "ground_state": {"method": "r²SCAN+rVV10", "program": "dft", "energy_above_hull_meV_per_atom": 88, "magnetic_order": "none"}, "notes_on_the_results": {"notes": ["Where the asymmetry is near 1, Vzz's sign and axis say little."]}, "run_times": {"this_property": ["r²SCAN+rVV10 single point with electric field gradients (78 atoms, 72 k-points): 39 s on 16 vCPUs (AMD EPYC)."]}}